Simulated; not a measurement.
{"formula": "Au2Zn", "space_group": "Immm", "property": "Bader charges", "method": {"name": "r²SCAN, with Bader's analysis of the density", "program": "our DFT code", "known_error": "In our tests on over 100 crystals, our DFT code's and VASP's mean charges of an element differed by 0.01 e in the median, and by about 0.3 e at most, in perchlorates, where our DFT code's match a calculation with all the electrons."}, "notes": ["A Bader charge is not an oxidation state: in a salt it's usually smaller, and in an alloy it also counts how the atoms share the space.", "Our own script averages the atoms' charges, and gives any maximum of the density on a bond between two like atoms of a non-metal or metalloid to those atoms.", "Electrons between the atoms, as in an electride, count as an atom's unless the density has a maximum there.", "The values leave out spin–orbit coupling."], "values": {"mean_charges_e": {"Au": -0.34, "Zn": 0.68}, "mean_basin_volumes_Å3": {"Au": 18.9, "Zn": 11.0}}, "structure": {"cell": {"a": 2.996, "b": 3.409, "c": 9.559}, "sites": [["Au", "4i", 0, 0, 0.3465], ["Zn", "2a", 0, 0, 0]], "relaxed_in": "r²SCAN", "starting_structure": "a calculated one from the Alexandria database"}, "ground_state": {"method": "r²SCAN", "program": "our DFT code", "energy_above_hull_meV_per_atom": 6, "magnetic_order": "none"}, "run_times": {"this_property": ["Our DFT code, r²SCAN single point with Bader charges (3 atoms, 4,320 k-points): 32 s on 4 vCPUs (Intel Xeon)."]}}